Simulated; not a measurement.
{"formula": "LiLaO2", "space_group": "P2_1/c", "property": "quasiparticle band gap", "method": {"name": "G₀W₀ from r²SCAN, without phonons or spin–orbit coupling, but for the values that name the coupling", "program": "dft", "known_error": "In our tests on 25 oxides such as SnO₂, CaO and LaAlO₃, G₀W₀ from r²SCAN missed 12 measured band gaps by 0.4 eV on average, either way, and lay 0.3 above 13 edges of absorption."}, "notes": ["r²SCAN puts the empty f levels of La among the d levels and mixes the two, which GW on fixed orbitals can't undo. Where those states form the conduction bottom, the gap can come out too wide. In our tests on eleven such crystals, a start from HSE06 gave from 0.7 eV less to 0.5 more than one from r²SCAN, and 0.2 less in the median, where in other wide gaps it gives 0.2 to 0.5 more.", "For the gap with spin–orbit coupling, each band edge is moved as the coupling moves it in r²SCAN.", "Excitons absorb light below this gap: by some tens of meV in a covalent semiconductor, by up to several tenths of an eV in an oxide, and by 1 to 4 eV where molecular ions or separate groups, such as NO₂⁻ or VO₄³⁻, hold them.", "The DFT code gives the quasiparticle levels, and our own scripts extrapolate them in plane waves and k-points and interpolate them onto a denser mesh of k-points.", "Coordinates of k are in the reciprocal axes of the conventional cell."], "values": {"band_gap_eV": 5.72, "gap_type": "indirect", "valence_top_at": "Γ", "conduction_bottom_at": "zone-boundary point k = (0.5, 0, 0)", "least_direct_gap_eV": 5.99, "least_direct_gap_at": "zone-boundary point k = (0.5, 0, 0)", "numerical_error_eV": 0.12, "quasiparticle_weight_at_valence_top": 0.76, "quasiparticle_weight_at_conduction_bottom": 0.82, "gap_between_the_same_states_in_r²SCAN_eV": 4.25, "gap_between_the_same_states_with_bare_exchange_eV": 13.8, "band_gap_with_spin_orbit_eV": 5.71, "least_direct_gap_with_spin_orbit_eV": 5.99}, "structure": {"cell": {"a": 5.858, "b": 6.205, "c": 5.891, "beta": 101.9}, "sites": [["Li", "4e", 0.167, 0.1431, 0.1948], ["La", "4e", 0.298, 0.5709, 0.1988], ["O", "4e", 0.0748, 0.6293, 0.7979], ["O", "4e", 0.4072, 0.239, 0.9857]], "relaxed_in": "r²SCAN", "starting_structure": "a calculated one from the Materials Project"}, "ground_state": {"method": "r²SCAN", "program": "dft", "energy_above_hull_meV_per_atom": 10, "band_gap_eV": 4.25, "magnetic_order": "none"}, "notes_on_the_results": {"notes": ["On 32 k-points, with the screening and the empty bands cut off at 100 eV, G₀W₀'s gap is an unconverged 5.32 eV. Extrapolating the mesh, from 16 and 32 points, changes that by −0.01 eV. Extrapolating the basis, by runs with harder PAW files and cutoffs of up to 260 eV on a coarser mesh, and by a remainder that is fitted to higher cutoffs in small cells, changes it by +0.41 eV. The numerical error is about ±0.12 eV, mostly from the basis.", "Spin–orbit coupling changes r²SCAN's gap by under 0.02 eV."]}, "run_times": {"this_property": ["G₀W₀@r²SCAN quasiparticle energies with their ground state, 4 runs (16 atoms): from 18 s (4 k-points, 528 bands, 100 eV screening cutoff) to 86 s (16 k-points, 528 bands, 100 eV screening cutoff) on 4 vCPUs (Intel Xeon), summing to 3.7 min.", "G₀W₀@r²SCAN quasiparticle energies with their ground state, 2 runs (16 atoms): 49 s (32 k-points, 528 bands, 100 eV screening cutoff) and 85 s (4 k-points, 2,047 bands, 260 eV screening cutoff) on 16 vCPUs (Intel Xeon).", "r²SCAN single point with band energies, 2 runs (16 atoms, 40 k-points): 12 s (bands at 9 k-points) and 14 s (bands at 1 k-point) on 4 vCPUs (Intel Xeon).", "r²SCAN+SOC single point with band energies (16 atoms, 40 k-points, with a search for the band edges over many further k-points): 9 s on 16 vCPUs (AMD EPYC).", "Together these used 55 vCPU-minutes."]}}